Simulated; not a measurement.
{"formula": "Zr5Mn4Pt", "space_group": "P4/mmm", "property": "magnetic moments under pressure", "method": {"name": "r²SCAN, from cells of slightly less and more volume with the shape and atoms relaxed, at 0 K", "program": "dft", "known_error": "In our tests of r²SCAN on three strongly magnetic metals, the net moment's fall with pressure was within 12% of the measured one in two of them, but three times too small in YFe₂, and in 29 crystals whose d ln m/d ln V was 1 or more, another meta-GGA found no magnetic order in half, and typically differed by a factor of two in the rest."}, "notes": ["The values leave out spin–orbit coupling.", "The remaining notes are on the crystal's structure and ground state.", "r²SCAN can give a metal moments that are too large, or that the real one lacks, and can choose the wrong order.", "r²SCAN's large moments on Mn made several metals' volumes over 5% too large in our tests."], "values": {"log_moment_slope_with_log_volume": null, "hydrostatic_bulk_modulus_GPa": null}, "structure": {"cell": {"a": 3.274, "c": 17.543}, "sites": [["Zr", "1a", 0, 0, 0], ["Zr", "2g", 0, 0, 0.2014], ["Zr", "2g", 0, 0, 0.4022], ["Mn", "2h", 0.5, 0.5, 0.0996], ["Mn", "2h", 0.5, 0.5, 0.3038], ["Pt", "1d", 0.5, 0.5, 0.5]], "relaxed_in": "r²SCAN", "starting_structure": "a guess, made by putting other elements into a known structure and scaling its cell"}, "ground_state": {"method": "r²SCAN", "program": "dft", "energy_above_hull_meV_per_atom": 138, "magnetic_order": "antiferromagnetic"}, "notes_on_the_results": {"notes": ["Under pressure the cell has a strain that costs next to nothing, so no slope is given."]}, "run_times": {"this_property": ["r²SCAN relaxation in a fixed cell, 3 runs (20 atoms, 242 k-points, spin-polarised): from 48 s (1 step) to 2.6 min (4 steps) on 16 vCPUs, summing to 5.2 min."]}}